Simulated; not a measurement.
{"formula": "MgAlO(PO4)", "space_group": "P2_1/c", "property": "band gap", "method": {"name": "HSE06, without phonons or spin–orbit coupling, but for the values that name the coupling", "program": "dft"}, "notes": ["Coordinates of k are in the reciprocal axes of the conventional cell."], "values": {"band_gap_eV": 7.03, "gap_type": "indirect", "valence_top_at": "zone-boundary point k = (0.5, 0, 0)", "conduction_bottom_at": "Γ", "least_direct_gap_eV": 7.11, "least_direct_gap_at": "Γ", "band_gap_with_spin_orbit_eV": 7.03}, "structure": {"cell": {"a": 7.111, "b": 10.342, "c": 5.454, "beta": 98.51}, "sites": [["Mg", "4e", 0.0154, 0.1421, 0.1162], ["Al", "4e", 0.36, 0.1747, 0.5573], ["P", "4e", 0.2188, 0.5983, 0.9327], ["O", "4e", 0.0857, 0.6846, 0.0599], ["O", "4e", 0.1107, 0.5457, 0.688], ["O", "4e", 0.2688, 0.2191, 0.2554], ["O", "4e", 0.2853, 0.015, 0.6069], ["O", "4e", 0.3914, 0.6768, 0.8819]], "relaxed_in": "r²SCAN", "starting_structure": "a calculated one from the Materials Project"}, "ground_state": {"method": "r²SCAN", "program": "dft", "energy_above_hull_meV_per_atom": 0, "band_gap_eV": 5.88, "magnetic_order": "none"}, "notes_on_the_results": {"notes": ["Spin–orbit coupling doesn't change the gap in r²SCAN on this structure, and so is taken not to change HSE06's."], "on_the_method": {"known_error": "In our tests on 19 crystals other than halides to which it gave over 6 eV, HSE06 missed the measured gap, mostly an edge of absorption, by 0.65 eV on average, and was usually too narrow."}}, "run_times": {"this_property": ["HSE06 single point with band energies (32 atoms, 20 k-points, bands at 2 k-points): 32 s on 16 vCPUs (AMD EPYC).", "r²SCAN+SOC single point with band energies (32 atoms, 36 k-points, with a search for the band edges over many further k-points): 33 s on 16 vCPUs (AMD EPYC).", "Together these used 17 vCPU-minutes.", "Of these, the runs added for a study of the band edges with spin–orbit coupling (methods run: r²SCAN+SOC) used 8.8 vCPU-minutes.", "A calculation may also rest on runs that weren't added for it."]}}